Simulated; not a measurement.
{"formula": "Ag2In2GeSe6", "space_group": "Cc", "property": "relaxed structure and ground state", "method": {"name": "revPBE+D3", "program": "dft", "in_general": "The crystal is relaxed with density functional theory in a plane-wave PAW code, using revPBE+D3, with spin. That is revPBE, a GGA functional, with the D3(BJ) correction for dispersion forces. DFT starts from a learned potential's guess (PET-MAD or PET-OMat) where that lies near the starting structure, and from the starting structure too where the guess goes far. A few collinear magnetic orders are tried wherever a moment survives, and the relaxation keeps the starting symmetry unless such an order lowers it. All this is at 0 K, for perfectly ordered crystals, without zero-point energy, spin–orbit coupling or a Hubbard U."}, "values": {"volume_Å3_per_atom": 25.08, "density_g_per_cm3": 5.97, "formation_energy_eV_per_atom": -0.302, "band_gap_eV": 0.48, "least_direct_gap_eV": 0.48, "magnetic_order": "none"}, "structure": {"cell": {"a": 12.609, "b": 7.415, "c": 12.588, "beta": 110.33}, "sites": [["Ag", "4a", 0, 0.0827, 0], ["Ag", "4a", 0.2125, 0.2827, 0.6822], ["In", "4a", 0.031, 0.4012, 0.3191], ["In", "4a", 0.3394, 0.0591, 0.018], ["Ge", "4a", 0.2784, 0.2436, 0.256], ["Se", "4a", 0.0184, 0.2695, 0.5068], ["Se", "4a", 0.1904, -0.0018, 0.8131], ["Se", "4a", 0.1916, 0.275, 0.0588], ["Se", "4a", 0.2438, 0.4915, 0.3568], ["Se", "4a", 0.3977, 0.2463, 0.6298], ["Se", "4a", 0.4733, 0.2483, 0.2898]], "relaxed_in": "revPBE+D3", "starting_structure": "a measured one from the Crystallography Open Database", "before_relaxation": {"space_group": "Cc", "cell": {"a": 12.692, "b": 7.492, "c": 12.644, "beta": 109.5}, "sites": [["Ag", "4a", 0, 0.089, 0], ["Ag", "4a", 0.2027, 0.2947, 0.6597], ["In", "4a", 0.0205, 0.408, 0.3071], ["In", "4a", 0.3399, 0.0632, 0.0055], ["Ge", "4a", 0.2725, 0.2355, 0.2483], ["Se", "4a", 0.0091, 0.2639, 0.4894], ["Se", "4a", 0.1941, 0.0089, 0.8058], ["Se", "4a", 0.1966, 0.2661, 0.0553], ["Se", "4a", 0.2254, 0.4864, 0.3328], ["Se", "4a", 0.3925, 0.23, 0.62], ["Se", "4a", 0.4647, 0.2465, 0.294]]}}, "measured": ["Measured at an unlisted temperature: a = 12.692 Å, b = 7.492 Å, c = 12.644 Å and β = 109.50° (Krykhovets et al., Journal of Alloys and Compounds, 1999; COD 1509808). The relaxed volume is 2.6% smaller. In the measured cell, the relaxed fractional coordinates put every atom within 0.21 Å of its measured place."], "notes_on_the_results": {"notes": ["Relaxed Ag₂In₂GeSe₆: space group Cc, 22 atoms in the primitive cell, 25.08 Å³ per atom, 5.97 g/cm³", "Neighbours: Ag1 has 5 Se at 2.62 to 3.15 Å. Ag2 has 4 Se at 2.65 to 2.75 Å [AgSe₄, with angles of 90 to 122°]. In1 and In2 have 4 Se at 2.61 to 2.67 Å [InSe₄, with angles of 89 to 124°]. Ge has 4 Se (1 at 2.34, 2 at 2.35 and 1 at 2.36 Å) [GeSe₄ tetrahedron, angles 104 to 122°]. Se1 and Se5 have 2 In at 2.61 to 2.64 Å and 2 Ag at 2.62 to 2.72 Å. Se2, Se3 and Se6 have 1 Ge at 2.34 to 2.35 Å, 1 In at 2.64 to 2.67 Å and 1 Ag at 2.68 to 2.84 Å. Se4 has 1 Ge at 2.36 Å, 1 In at 2.64 Å and 2 Ag at 2.68 and 3.15 Å. The shortest Ag–Ge distance is 3.60 Å, In–Ge 3.61 Å, In–In 3.90 Å, Ag–Ag 3.94 Å and Ag–In 3.94 Å.", "Formation energy: −0.302 eV per atom, from fcc Ag (space group Fm-3m), fcc In (space group Fm-3m, not its usual form), Ge (space group Fd-3m) and trigonal Se (space group P3_121).", "Magnetism: no moments survive from a start with parallel spins.", "Band gap (revPBE+D3): 0.48 eV, direct, at Γ."]}, "run_times": {"this_calculation": ["The learned potential PET-MAD, first guess at the structure, which DFT may not use (22 atoms): 12 s on 4 vCPUs (Intel Xeon).", "revPBE+D3 single point, 2 runs (22 atoms): 47 s (18 k-points, spin-polarised) and 51 s (75 k-points) on 4 vCPUs (AMD EPYC).", "revPBE+D3 single point (22 atoms, 120 k-points): 43 s on 16 vCPUs (Intel Xeon).", "revPBE+D3 relaxation (22 atoms, 32 k-points, 7 steps): 39 s on 16 vCPUs (Intel Xeon).", "revPBE+D3 single point with band energies (22 atoms, 50 k-points, bands at 90 k-points): 72 s on 16 vCPUs (Intel Xeon).", "revPBE+D3 single point with band energies (22 atoms, 50 k-points, bands at 5 k-points): 37 s on 4 vCPUs (AMD EPYC).", "s-dftd3, D3 dispersion energies at several volumes (22 atoms): 1 s on 4 vCPUs (AMD EPYC).", "Together these used 51 vCPU-minutes."]}}